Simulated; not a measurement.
{"formula": "HfGe", "space_group": "Fm-3m", "property": "relaxed structure and formation energy", "method": {"name": "r²SCAN", "program": "dft", "known_error": "On alloys and other crystals with few anions or none in our tests, it missed measured formation enthalpies by 0.05 eV per atom and volumes by 1.5% on average. Its competing phases and elements may have used one too. Put on one zero, their energies agreed within 0.13 meV per atom in nine of ten, but about one magnetic run in fifty ended in another state."}, "notes": ["A learned potential took the relaxation's first steps, and DFT finished it. No distortion of lower symmetry was looked for, except any that an order of spins or orbitals brings, so the crystal may be unstable against one.", "The values with spin–orbit coupling rest on a further run, with no atom moved. All the others leave it out.", "The hull is built from a list of measured and predicted phases of these elements, in the same method. Most of those were relaxed by a learned potential and then loosely by DFT, which in a few left the potential's cell as it was.", "In our tests the cohesive energies of 22 transition metals missed by 0.4 eV per atom on average, and a compound carries its elements' errors in proportion.", "The states at the Fermi level are averaged over about 0.1 eV.", "The formation energy is relative to hcp Hf and diamond Ge."], "values": {"formation_energy_eV_per_atom": -0.686, "energy_above_hull_meV_per_atom": 6, "cohesive_energy_eV_per_atom": 5.81, "band_gap_eV": 0.0, "states_at_fermi_level_per_eV_per_atom": 0.21, "unenhanced_sommerfeld_coefficient_mJ_per_K2_per_mol_of_atoms": 0.49, "density_g_per_cm3": 10.5, "volume_Å3_per_atom": 19.87, "magnetic_order": "none", "formation_energy_with_spin_orbit_eV_per_atom": -0.69, "band_gap_with_spin_orbit_eV": 0.0, "states_at_fermi_level_with_spin_orbit_per_eV_per_atom": 0.22, "dimensions_of_bonding": 3, "is_polar": false, "nearest_neighbours_Å": {"Hf–Ge": 2.71}, "neighbours": {"Hf": "6 Ge at 2.71 Å [octahedron]", "Ge": "6 Hf at 2.71 Å [octahedron]"}, "shortest_distances_of_other_pairs_Å": {"Hf–Hf": 3.83, "Ge–Ge": 3.83}, "lowest_mixture_of_other_formulas": [{"formula": "Hf5Ge4", "space_group": "Pnma", "share_of_atoms": 0.75, "formation_energy_eV_per_atom": -0.763, "structure_is_from": "the Materials Project"}, {"formula": "HfGe2", "space_group": "Cmcm", "share_of_atoms": 0.25, "formation_energy_eV_per_atom": -0.479, "structure_is_from": "the Materials Project"}], "energy_above_that_mixture_meV_per_atom": 6}, "measured": ["Measured on HfGe (Pnma): band gap 0 eV (metallic, no gap)."], "structure": {"cell": {"a": 5.417}, "sites": [["Hf", "4a", 0, 0, 0], ["Ge", "4b", 0.5, 0.5, 0.5]], "relaxed_in": "r²SCAN", "before_relaxation": {"source": "a calculated one from the Open Quantum Materials Database", "space_group": "Fm-3m", "cell": {"a": 5.43}, "sites": [["Hf", "4a", 0, 0, 0], ["Ge", "4b", 0.5, 0.5, 0.5]]}}, "notes_on_the_results": {"notes": ["Another structure of this formula, one built by analogy with a form of ZrGe, in space group Pnma, lies 3 meV per atom below the crystal, which counts as a tie, and its volume is about 9% smaller.", "No lower state came from starting with parallel spins.", "Its electrons could fill whole bands, but these overlap the next by at least 0.78 eV."]}, "run_times": {"relaxation_and_ground_state": ["The learned potential PET-MAD, first guess at the structure, which DFT may not use (2 atoms): 14 s on 4 vCPUs (AMD EPYC).", "r²SCAN single point, 4 runs (2 atoms): from 5 s (11×11×11 k-mesh, light settings) to 6 s (11×11×11 k-mesh, spin-polarised, light settings) on 4 vCPUs (AMD EPYC), summing to 23 s.", "r²SCAN relaxation, 2 runs (2 atoms): 8 s (17×17×17 k-mesh, 2 steps) and 9 s (13×13×13 k-mesh, 5 steps) on 4 vCPUs (AMD EPYC).", "r²SCAN single point with band energies (2 atoms, 10×10×10 k-mesh, bands at 177 k-points): 7 s on 4 vCPUs (AMD EPYC).", "r²SCAN single point with density of states (2 atoms, 15×15×15 k-mesh): 7 s on 4 vCPUs (AMD EPYC).", "r²SCAN+SOC single point with density of states (2 atoms, 15×15×15 k-mesh): 11 s on 4 vCPUs (AMD EPYC).", "Together these used 5.3 vCPU-minutes."]}}